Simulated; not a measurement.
{"formula": "BeS", "space_group": "F-43m", "property": "Seebeck coefficient against doping and temperature", "of": {"carriers": "holes"}, "method": {"name": "Boltzmann equation at a constant relaxation time, on r²SCAN's bands with spin–orbit coupling", "program": "The DFT code and BoltzTraP2 26.3.1", "known_error": "In our only tests with gaps over 1 eV in r²SCAN, on three oxides and TiCoSb, whose gaps reach 2.2 eV, it fell short of all 14 measured coefficients, typically by a third."}, "notes": ["BoltzTraP2 interpolated the bands from 173 k-points that symmetry leaves distinct, and misses further points near the edges by about 1 meV.", "Each mass is that of one parabolic band with as many holes and the same conductivity or Seebeck coefficient.", "While one sign of carrier conducts, the coefficient depends on how the relaxation time changes with energy, and not on its length. The second set of values has scattering in proportion to the density of states, which in doped crystals missed measurements by more, nearly always falling short, and sometimes had the wrong sign.", "Doping only moves the Fermi level in the static crystal's bands, which is crude at 10²¹ per cm³. Phonon drag and polarons are left out, and whether the crystal can be so doped or so heated isn't calculated.", "The remaining notes are on the crystal's structure and ground state.", "The gap in r²SCAN is typically 20 to 30% too narrow, by our tests."], "caution": "Some of these results are doubtful; see the notes after them.", "values": {"net_doping_per_cm3": [1e+18, 1e+19, 1e+20, 1e+21], "seebeck_coefficient_microvolt_per_K": {"300 K": [568, 372, 193, 67], "600 K": [679, 482, 288, 120], "900 K": [737, 539, 343, 161]}, "seebeck_coefficient_with_scattering_by_density_of_states_microvolt_per_K": {"300 K": [484, 291, 128, 45], "600 K": [606, 409, 223, 84], "900 K": [672, 475, 282, 117]}, "conductivity_over_relaxation_time_1e18_per_ohm_m_s": {"300 K": [0.036, 0.36, 3.5, 36], "600 K": [0.036, 0.36, 3.6, 36], "900 K": [0.036, 0.36, 3.6, 36]}, "fermi_level_below_the_valence_band_top_eV": {"300 K": [-0.1, -0.04, 0.04, 0.19], "600 K": [-0.26, -0.14, -0.01, 0.17], "900 K": [-0.45, -0.27, -0.09, 0.15]}, "conductivity_mass_in_electron_masses": {"300 K": [0.78, 0.78, 0.8, 0.77], "600 K": [0.79, 0.79, 0.79, 0.78], "900 K": [0.79, 0.79, 0.79, 0.79]}, "seebeck_mass_in_electron_masses": {"300 K": [1.8, 1.8, 2.0, 2.3], "600 K": [2.1, 2.1, 2.2, 2.3], "900 K": [2.2, 2.2, 2.2, 2.3]}, "highest_power_factor_over_relaxation_time_1e10_W_per_m_K2_s": {"300 K": 18, "600 K": 53, "900 K": 93}, "doping_at_that_power_factor_per_cm3": {"300 K": 5e+20, "600 K": 9e+20, "900 K": 1e+21}, "seebeck_coefficient_at_that_power_factor_microvolt_per_K": {"300 K": 96, "600 K": 128, "900 K": 161}, "with_a_coefficient_of_at_least_100_microvolt_per_K": {"highest_power_factor_over_relaxation_time_1e10_W_per_m_K2_s": {"300 K": 18}, "doping_at_that_power_factor_per_cm3": {"300 K": 5e+20}, "seebeck_coefficient_at_that_power_factor_microvolt_per_K": {"300 K": 102}}, "gap_of_these_bands_eV": 3.56}, "structure": {"cell": {"a": 4.869}, "sites": [["Be", "4a", 0, 0, 0], ["S", "4c", 0.25, 0.25, 0.25]], "relaxed_in": "r²SCAN", "starting_structure": "a measured one from the Crystallography Open Database"}, "ground_state": {"method": "r²SCAN", "program": "dft", "energy_above_hull_meV_per_atom": 0, "magnetic_order": "none"}, "notes_on_the_results": {"notes": ["The bands have a gap of 3.56 eV, against a gap of 3.59 eV without spin–orbit coupling.", "Within 0.3 eV of their top, the valence bands have maxima at Γ (one valley, shared by 2 bands) and at Γ (one valley, 0.09 eV lower).", "The highest power factor is sought among the dopings of 10¹⁷ to 10²¹ per cm³ that give the coefficient the carriers' own sign, and leave the Fermi level within 0.5 eV of the gap. At 900 K it is still rising at one of those limits. At 300 K its coefficient is under 100 μV/K in size, so the carriers' own conduction of heat would leave a poor thermoelectric."]}, "run_times": {"this_property": ["r²SCAN+SOC single point with band energies, 3 runs (2 atoms, 7×7×7 k-mesh): from 5 s (bands at 56 k-points) to 5 s (bands at 70 k-points) on 4 vCPUs (AMD EPYC), summing to 15 s.", "BoltzTraP2, band interpolation and Boltzmann transport (2 atoms, 8 bands, 173 irreducible k-points): 12 s on 4 vCPUs (Intel Xeon).", "BoltzTraP2, band interpolation and search for valleys (2 atoms, 8 bands, 173 irreducible k-points): 9 s on 4 vCPUs (Intel Xeon).", "Together these used 2.4 vCPU-minutes."]}}